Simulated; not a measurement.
{"formula": "K3CuO2", "space_group": "P4_12_12", "property": "effective masses", "method": {"name": "r²SCAN without spin–orbit coupling or phonons, as the bare bands' conductivity masses, averaged over each edge's carriers at 300 K", "program": "The DFT code and BoltzTraP2 26.3.1", "known_error": "We have no test on bands as narrow as its holes', whose masses depend strongly on the functional, and whose real carriers often hop as small polarons, while in our tests the electrons' masses of 12 semiconductors were 8% off HSE06's."}, "notes": ["A carrier's mass is the harmonic mean over directions.", "The distance to the next band is the least at one k-point, among the states within 0.1 eV of the edge.", "A density-of-states mass gives the effective density of states at 300 K, and can lie under the conductivity mass where a band isn't parabolic.", "Values are capped at 50 mₑ. A heavier mass is only rough, and the interpolation's noise can make it far too light.", "The remaining notes are on the crystal's structure and ground state.", "r²SCAN puts Cu's and Ag's filled d levels too high, so such a compound's gap is typically 0.8 to 1.5 eV too narrow, and can close."], "values": {"electron_mass_mₑ": 0.67, "electron_masses_by_direction_mₑ": {"in the ab plane": 0.59, "along c": 0.94}, "electron_density_of_states_mass_mₑ": 0.68, "effective_density_of_conduction_states_at_300_K_per_cm3": 1.4e+19, "conduction_bottom_at": "Γ", "distance_to_the_next_conduction_band_eV": 0.3, "hole_mass_mₑ": "over 50", "hole_masses_by_direction_mₑ": {"in the ab plane": "over 50", "along c": "over 50"}, "hole_density_of_states_mass_mₑ": 30, "effective_density_of_valence_states_at_300_K_per_cm3": 4.1e+21, "valence_top_at": "Γ", "distance_to_the_next_valence_band_eV": 0.0}, "structure": {"cell": {"a": 8.563, "c": 13.178}, "sites": [["K", "4a", 0.0251, 0.0251, 0], ["K", "4a", 0.4419, 0.4419, 0], ["K", "8b", 0.0351, 0.4355, 0.0007], ["K", "8b", 0.1464, 0.7342, 0.8562], ["Cu", "8b", 0.2346, 0.236, 0.1668], ["O", "8b", 0.0251, 0.2365, 0.1674], ["O", "8b", 0.0564, 0.7323, 0.0787]], "relaxed_in": "r²SCAN", "starting_structure": "a calculated one from the Materials Project"}, "ground_state": {"method": "r²SCAN", "program": "dft", "energy_above_hull_meV_per_atom": 0, "magnetic_order": "none"}, "notes_on_the_results": {"notes": ["Holes, whose edge lies at Γ: 61 mₑ in the ab plane and 130 along c, with a harmonic mean of 74. Their density-of-states mass, with all bands and valleys, is 29.8 mₑ. Two bands meet at the edge, to within 5 meV."]}, "run_times": {"this_property": ["r²SCAN single point with band energies, 6 runs (48 atoms, 18 k-points): from 20 s (bands at 15 k-points) to 6.0 min (bands at 320 k-points) on 16 vCPUs (AMD EPYC), summing to 16 min.", "BoltzTraP2, band interpolation and Boltzmann transport (48 atoms, 18 bands, 141 irreducible k-points): 6 s on 4 vCPUs (AMD EPYC).", "Together these used 4.2 vCPU-hours."]}}